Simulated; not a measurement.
{"formula": "TiAuGa2", "space_group": "Cmcm", "property": "orbital make-up of the electronic states", "method": {"name": "r²SCAN, with Löwdin's projections of the states", "program": "our DFT code", "known_error": "In our tests on 61 crystals, our DFT code and VASP agreed within 0.05 eV on a centre and 1 point on a share nine times in ten, but another choice of orbitals often changes a share by 10 to 60% of itself, and typically moves a centre by 0.1 eV, or by 0.3 for an early metal's d and 0.7 for a metal's p."}, "notes": ["Our DFT code projects the states on free atoms' orbitals, made orthogonal by Löwdin's method, and our own script averages over energy, so counts and shares are approximate.", "A shell's centre is the mean energy of the middle 80% of its filled states, over all its element's atoms, and its marks are the means around their 10% and 90% points. Its count includes its share of the bonds, so a formally empty shell has one too.", "Energies are from the Fermi level, and states are counted down to −12 eV, or −17 for Ti 3d, Ga 4s and Ga 4p. A shell may have gaps between its marks, so its centre is a mean and needn't be a level. Weight in a distant band can pull a mark far out, and the centre too.", "Densities of states are of both spins, and are converged to about 5%, except beside narrow peaks and in dips. Those at the Fermi level are averaged over about 0.1 eV, so beside a steep edge they take in its tail.", "The rest of the states lies in shells that aren't named, such as most elements' outer s, or in no orbital, as between the atoms. Most metals' empty p shells aren't projected on, so their neighbours' counts and shares take in part of that weight.", "These states are calculated without spin–orbit coupling, which would split Au 5d."], "structure": {"cell": {"a": 3.107, "b": 11.802, "c": 7.111}, "sites": [["Ti", "4c", 0, 0.0413, 0.25], ["Au", "4c", 0, 0.7444, 0.25], ["Ga", "8f", 0, 0.3904, 0.0525]], "relaxed_in": "r²SCAN", "starting_structure": "a calculated one from the Alexandria database"}, "values": {"filled_shells": {"Ti 3d": {"electrons_per_atom": 3.0, "centre_eV": -1.79, "lower_mark_eV": -5.6, "upper_mark_eV": -0.4}, "Au 5d": {"electrons_per_atom": 9.5, "centre_eV": -5.46, "lower_mark_eV": -6.8, "upper_mark_eV": -3.8}, "Ga 4s": {"electrons_per_atom": 1.2, "centre_eV": -7.11, "lower_mark_eV": -10.1, "upper_mark_eV": -2.3}, "Ga 4p": {"electrons_per_atom": 2.3, "centre_eV": -3.98, "lower_mark_eV": -8.4, "upper_mark_eV": -0.9}}, "states_at_the_fermi_level_per_eV_per_atom": 0.25, "mean_states_per_eV_per_atom_in_ranges_from_the_fermi_level": {"−1.5 to 0 eV": 0.49, "−0.3 to 0 eV": 0.32, "0 to 0.3 eV": 0.33, "0 to 1.5 eV": 0.72}, "shares_at_the_fermi_level_percent": {"Ti 3d": 59, "Ga 4p": 26, "Au 5d": 5, "Ga 4s": 5, "the rest": 5}, "states_at_the_fermi_level_per_eV_per_atom_of_its_element": {"Ti 3d": 0.58, "Au 5d": 0.051, "Ga 4s": 0.025, "Ga 4p": 0.13}}, "ground_state": {"method": "r²SCAN", "program": "our DFT code", "energy_above_hull_meV_per_atom": 75, "magnetic_order": "none"}, "notes_on_the_results": {"notes": ["Within 1.5 eV of the Fermi level the density of states, per eV and atom and averaged over about 0.1 eV, is highest (0.98) at +0.80 eV. Within 1.5 eV of the Fermi level it is lowest (0.25) at the Fermi level.", "The remaining notes are on the crystal's structure and ground state.", "The crystal lies 75 meV per atom above another structure of this formula, one from OQMD in space group P4/mmm."]}, "run_times": {"this_property": ["Our DFT code, r²SCAN single point with density of states (8 atoms, 720 k-points, 4,840-point k-mesh for the density of states): 24 s on 16 vCPUs (AMD EPYC)."]}}